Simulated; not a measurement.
{"formula": "Ta2Nb5Ru", "space_group": "Pbam", "property": "orbital make-up of the electronic states", "method": {"name": "r²SCAN, with Löwdin's projections of the states", "program": "our DFT code", "known_error": "In our tests on 61 crystals, our DFT code and VASP agreed within 0.05 eV on a centre and 1 point on a share nine times in ten, but another choice of orbitals often changes a share by 10 to 60% of itself, and typically moves a centre by 0.1 eV, or by 0.3 for an early metal's d and 0.7 for a metal's p."}, "notes": ["Our DFT code projects the states on free atoms' orbitals, made orthogonal by Löwdin's method, and our own script averages over energy, so counts and shares are approximate.", "A shell's centre is the mean energy of the middle 80% of its filled states, over all its element's atoms, and its marks are the means around their 10% and 90% points. Its count includes its share of the bonds, so a formally empty shell has one too.", "Energies are from the Fermi level, and states are counted down to −12 eV, or −17 for Ta 5d and Nb 4d. A shell may have gaps between its marks, so its centre is a mean and needn't be a level. Weight in a distant band can pull a mark far out, and the centre too.", "Densities of states are of both spins, and are converged to about 5%, except beside narrow peaks and in dips. Those at the Fermi level are averaged over about 0.1 eV, so beside a steep edge they take in its tail.", "The rest of the states lies in shells that aren't named, such as most elements' outer s, or in no orbital, as between the atoms. Most metals' empty p shells aren't projected on, so their neighbours' counts and shares take in part of that weight.", "These states are calculated without spin–orbit coupling, which would split Ta 5d."], "values": {"filled_shells": {"Ta 5d": {"electrons_per_atom": 3.9, "centre_eV": -1.96, "lower_mark_eV": -3.8, "upper_mark_eV": -0.4}, "Nb 4d": {"electrons_per_atom": 4.2, "centre_eV": -1.84, "lower_mark_eV": -3.7, "upper_mark_eV": -0.4}, "Ru 4d": {"electrons_per_atom": 7.2, "centre_eV": -2.8, "lower_mark_eV": -4.1, "upper_mark_eV": -1.1}}, "states_at_the_fermi_level_per_eV_per_atom": 0.87, "mean_states_per_eV_per_atom_in_ranges_from_the_fermi_level": {"−1.5 to 0 eV": 1.27, "−0.3 to 0 eV": 1.04, "0 to 0.3 eV": 0.71, "0 to 1.5 eV": 0.64}, "shares_at_the_fermi_level_percent": {"Nb 4d": 58, "Ta 5d": 21, "Ru 4d": 5, "the rest": 16}, "states_at_the_fermi_level_per_eV_per_atom_of_its_element": {"Ta 5d": 0.75, "Nb 4d": 0.81, "Ru 4d": 0.36}}, "structure": {"cell": {"a": 6.529, "b": 13.112, "c": 3.243}, "sites": [["Ta", "4g", 0.2391, 0.3788, 0], ["Nb", "2b", 0, 0, 0.5], ["Nb", "4g", 0.2482, 0.1234, 0], ["Nb", "4h", 0.0085, 0.7494, 0.5], ["Ru", "2d", 0, 0.5, 0.5]], "relaxed_in": "r²SCAN", "starting_structure": "a calculated one from the Open Quantum Materials Database"}, "ground_state": {"method": "r²SCAN", "program": "our DFT code", "energy_above_hull_meV_per_atom": 10, "magnetic_order": "none"}, "notes_on_the_results": {"notes": ["Within 1.5 eV of the Fermi level the density of states, per eV and atom and averaged over about 0.1 eV, is highest (1.50) at −0.60 eV. Within 1.5 eV of the Fermi level it is lowest (0.50) at +0.75 eV."]}, "run_times": {"this_property": ["Our DFT code, r²SCAN single point with density of states (16 atoms, 198 k-points, 1,000-point k-mesh for the density of states): 58 s on 16 vCPUs (AMD EPYC)."]}}